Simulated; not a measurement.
{"formula": "Zr4RhGe", "space_group": "I422", "property": "Bader charges", "method": {"name": "r²SCAN, with Bader's analysis of the density", "program": "our DFT code", "known_error": "In our tests on over 100 crystals, our DFT code's and VASP's mean charges of an element differed by 0.01 e in the median, and by about 0.3 e at most, in perchlorates, where our DFT code's match a calculation with all the electrons."}, "notes": ["A Bader charge is not an oxidation state: in a salt it's usually smaller, and in an alloy it also counts how the atoms share the space.", "Our own script averages the atoms' charges, and gives any maximum of the density on a bond between two like atoms of a non-metal or metalloid to those atoms.", "Electrons between the atoms, as in an electride, count as an atom's unless the density has a maximum there."], "values": {"mean_charges_e": {"Zr": 0.84, "Rh": -1.79, "Ge": -1.59}, "mean_basin_volumes_Å3": {"Zr": 18.5, "Rh": 22.9, "Ge": 21.9}}, "structure": {"cell": {"a": 6.6, "c": 5.459}, "sites": [["Zr", "8j", 0.3403, 0.8403, 0.25], ["Rh", "2a", 0, 0, 0], ["Ge", "2b", 0, 0, 0.5]], "relaxed_in": "r²SCAN", "starting_structure": "a calculated one from the Alexandria database"}, "ground_state": {"method": "r²SCAN", "program": "our DFT code", "energy_above_hull_meV_per_atom": 36, "magnetic_order": "none"}, "run_times": {"this_property": ["Our DFT code, r²SCAN single point with Bader charges (6 atoms, 9×9×9 k-mesh): 10 s on 4 vCPUs (AMD EPYC)."]}}